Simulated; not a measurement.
{"title": "Electromigration barriers: the Ta vacancy on Ta2Si(211)", "crystal": {"formula": "Ta2Si", "structure": "CuAl2 type", "space group": "I4/mcm (140)", "r²SCAN conventional cell's edges in Å, and its angles": [6.166, 6.166, 5.051, 90.0, 90.0, 90.0]}, "face": "An ideal cut, bare and relaxed, with no search for a reconstruction or segregation. It has Si outermost. Of this plane's 5 ideal cuts it's the lowest in r²SCAN, at the exact composition. Of the 5 densest lattice planes that were compared, this has the lowest r²SCAN surface energy, as the mean of a cut's two sides. Those cuts are all between whole layers. A face with only part of its top layer wasn't among them, and can be lower.", "method": "Plane-wave PAW DFT, in a periodic slab of 72 atoms, 8.6 Å thick, with its lowest layers held, about 15 Å of vacuum and a dipole correction, at the perfect crystal's lattice at 0 K, with no spin–orbit coupling or zero-point energy. The learned potential PET-MAD proposed the starting structures, and gives none of the values. Structures and vibrations are r²SCAN's, without spin, with 0.25 eV of Gaussian smearing and k-points about 0.24 Å⁻¹ apart. Energies are single points on an interpolated mesh that is twice as fine, extrapolated from 0.15 eV of smearing to none, each with a search for lower electronic and magnetic states at 0.42 Å⁻¹. PBEsol and RPBE take those structures, scaled to their own volumes of the crystal. The smooth cutoff's middle is 360 eV in r²SCAN and 360 eV in the others. The vibrations of the saddle of hop 13, the saddle of hop 14, the saddle of hop 15 and the saddle of hop 17 were run separately, in 24 minutes on an H100, and aren't among its listed runs.", "lab_check": "This method missed its lab check. The main method differed from 11 measured barriers of a metal's own adatom, on faces of Al, Cu, Ir, Rh and W, by 22% on average (9 too high), and gave no value for 1 more. Our limit for passing is 20%. Vacancies, formation energies and compounds' faces are unchecked.", "our_tests": "In r²SCAN, on pure metals, larger slabs moved 47 defects' easiest barriers on average by 5% of their mean size (0.29 eV at most, and 8 by over 10%), their formation energies by 10% (0.22 eV, and 22), and 39 activation energies by 4% (0.28 eV, and 7). Denser k-points moved barriers and activation energies by under 1% on average, and δD's prefactor by up to twofold. Compounds' faces weren't tested so. A search can miss a lower form or route. ", "about": "As this defect travels it carries 1 Ta atom the other way. A migration barrier is the highest saddle of the lowest route found on which the defect advances without end, over the lowest form that has the same atoms, which needn't lie on that route. How much it carries depends on its number too, so the activation energy adds its formation energy, with atoms taken from or given to the bulk. That is an effective energy at 300 °C, with the chemical potentials that the bulk's single defects set at the exact composition. δD is its number per area in equilibrium, with its vibrations' entropy, times its diffusion coefficient and an atom's volume, on a terrace with no steps or thermal expansion. Neither δD nor the activation energy is given where it forms for under 0.15 eV in this slab, since a face with so cheap a defect wouldn't stay as it was cut. Rates are from classical harmonic transition-state theory, with the forms in equilibrium with each other, and are poor for barriers under about 0.15 eV. All methods use r²SCAN's vibrations of all the free atoms, in which any mode under 0.7 THz counts as that, but for a saddle's unstable one. Diffusion is that of a walk on the listed hops. A hop with no prefactor of its own takes that of r²SCAN's limiting one, and a form with no vibrations of its own takes the entropy of r²SCAN's lowest. The walk's count of parallel paths can be threefold off. The temperatures stand for a working chip, an accelerated test and the hottest step in making its wiring, at zero pressure. The current's force isn't calculated here. Lengths are in Å, volumes in Å³, charges in e and moments in μB. Bader charges are rough, and are left out where the program found their basins unstable.", "search": {"about": "The potential tried hops of near atoms of either element into an empty site, and of two in a chain where one alone fell back. The defect had to stay within about 5 Å across, with at most three further misplaced atoms or empty sites, and no deeper than 1.6 Å. It sought no saddle over 7 eV. r²SCAN screened the likely hops by single points, and refined the lowest routes by climbing-image elastic bands.", "on the potential": {"forms": 59, "elastic bands": 305}, "in r²SCAN": {"single points": 54, "relaxations": 18, "elastic bands": 21}}, "supercell": [[8.8367, 7.8737, 0.0], [-6.2795, 7.8737, 0.0], [0.0, 0.0, 23.0]], "top layers of the clean face, in r²SCAN": {"Si": {"mean Bader charge": -1.05}, "Ta": {"mean Bader charge": 0.5}}, "forms, with energies over each method's lowest": [{"form": 1, "energy, eV": {"r²SCAN": 0.0, "PBEsol": 0.0, "RPBE": 0.0}, "in r²SCAN": {"parts": [{"part": "Ta vacancy", "site's depth under the top": 0.6, "neighbours": {"Si": "1 at 2.32, 1 at 2.55", "Ta": "1 at 2.71, 1 at 2.91, 1 at 2.97, 1 at 3.10, 1 at 3.20, 1 at 3.32"}, "neighbours in the perfect cell": {"Si": "1 at 2.53, 1 at 2.59", "Ta": "1 at 2.78, 1 at 2.87, 1 at 2.99, 2 at 3.06, 1 at 3.24"}, "neighbours' mean Bader charges": {"Si": -1.03, "Ta": 0.58}}], "structure": {"elements, in order": "Si9Ta21Si15Ta26", "positions": [[-0.633, 3.9188, 6.5], [0.633, 5.7386, 7.7102], [1.899, 7.5584, 8.9204], [-1.8738, 11.7925, 6.5], [5.6717, 5.7386, 7.7102], [6.9377, 7.5584, 8.9204], [3.1649, 11.7925, 6.5], [-4.4057, 5.7386, 7.7102], [-3.1397, 7.5584, 8.9204], [-4.425, 8.1702, 6.7092], [3.1524, 6.156, 7.0825], [1.8864, 3.5013, 7.1277], [-1.8544, 9.3607, 7.5009], [-0.6523, 3.9361, 9.1296], [1.8864, 1.9219, 9.5028], [-0.6204, 7.1409, 9.5481], [0.6137, 8.1702, 6.7092], [1.9116, 14.0297, 7.0825], [0.6456, 11.375, 7.1277], [3.1843, 9.3607, 7.5009], [4.3864, 3.9361, 9.1296], [0.6456, 9.7956, 9.5028], [4.4183, 7.1409, 9.5481], [5.6524, 8.1702, 6.7092], [-1.8863, 6.156, 7.0825], [5.6843, 11.375, 7.1277], [-0.6136, 1.487, 7.5009], [3.1456, 11.8098, 9.1296], [5.6843, 9.7956, 9.5028], [-5.6591, 7.1409, 9.5481], [-1.8771, 9.368, 10.1316], [0.624, 3.3296, 11.3389], [1.9659, 5.0916, 12.6706], [3.1856, 6.947, 13.989], [0.6563, 0.928, 15.0818], [3.1538, 9.3589, 10.1344], [-0.6337, 11.2095, 11.3179], [0.6237, 13.0408, 12.4974], [1.9433, 14.829, 14.065], [-0.6176, 8.883, 15.0435], [-0.6271, 1.4966, 10.1244], [4.3999, 11.21, 11.3308], [-3.1393, 5.1611, 12.4862], [-1.8652, 6.9589, 14.0244], [4.448, 8.845, 15.0511], [1.9229, 5.1285, 9.9121], [1.8879, 7.5228, 11.6168], [-0.6089, 5.6263, 11.918], [3.1486, 2.883, 11.9899], [0.6155, 0.8385, 12.3717], [0.6249, 3.2644, 13.9317], [-3.2056, 9.1471, 14.1588], [0.6157, 6.6239, 14.2145], [0.6927, 12.9914, 9.8914], [6.9278, 7.5862, 11.5959], [4.3913, 5.6305, 11.8929], [1.8565, 10.7587, 11.9726], [-0.583, 8.7336, 12.3552], [-0.6633, 11.2168, 13.8879], [1.8758, 9.2475, 14.2811], [5.7133, 6.6221, 14.2232], [1.9064, 12.2407, 14.5069], [-3.1052, 5.1149, 9.8847], [-3.1532, 7.5796, 11.5894], [3.1278, 13.4919, 11.9323], [-1.9191, 2.8982, 11.9559], [4.4355, 8.7551, 12.3598], [4.4359, 11.2037, 13.9301], [6.9123, 9.238, 14.2436], [-4.386, 6.5335, 14.2467], [-1.786, 4.3889, 14.4915]]}}}, {"form": 2, "energy, eV": {"r²SCAN": 0.44, "PBEsol": 0.45, "RPBE": 0.44}, "in r²SCAN": {"parts": [{"part": "Si vacancy", "site's depth under the top": 1.0}, {"part": "Si on Ta's site", "site's depth under the top": 0.6}], "the parts' distances from each other, from an antisite's lattice site": [2.59]}}, {"form": 3, "energy, eV": {"r²SCAN": 0.6, "PBEsol": 0.57, "RPBE": 0.53}, "in r²SCAN": {"parts": [{"part": "Ta vacancy", "site's depth under the top": 0.8}, {"part": "Si on Ta's site", "site's depth under the top": 0.6}, {"part": "Ta on Si's site", "site's depth under the top": 1.0}], "the parts' distances from each other, from an antisite's lattice site": [3.34, 2.58, 2.59]}}, {"form": 4, "energy, eV": {"r²SCAN": 0.7, "PBEsol": 0.66, "RPBE": 0.59}, "in r²SCAN": {"parts": [{"part": "Ta vacancy", "site's depth under the top": 0.8}, {"part": "Si on Ta's site", "site's depth under the top": 0.6}, {"part": "Ta on Si's site", "site's depth under the top": 1.0}], "the parts' distances from each other, from an antisite's lattice site": [3.24, 2.56, 2.59]}}, {"form": 5, "energy, eV": {"r²SCAN": 1.27, "PBEsol": 1.17, "RPBE": 1.1}, "in r²SCAN": {"parts": [{"part": "Ta vacancy", "site's depth under the top": 0.8}]}}, {"form": 6, "energy, eV": {"r²SCAN": 1.3, "PBEsol": 1.15, "RPBE": 1.17}, "in r²SCAN": {"parts": [{"part": "Si vacancy", "site's depth under the top": 0.0}, {"part": "Si on Ta's site", "site's depth under the top": 1.1}], "the parts' distances from each other, from an antisite's lattice site": [2.6], "other atoms far off any site, with that distance": [["Ta", 1.31], ["Si", 1.07]]}}, {"form": 7, "energy, eV": {"r²SCAN": 1.43, "PBEsol": 1.28, "RPBE": 1.3}, "in r²SCAN": {"parts": [{"part": "Ta vacancy", "site's depth under the top": 0.6}, {"part": "Si on Ta's site", "site's depth under the top": 0.8}, {"part": "Ta on Si's site", "site's depth under the top": 1.0}], "the parts' distances from each other, from an antisite's lattice site": [3.34, 2.59, 2.58]}}, {"form": 8, "energy, eV": {"r²SCAN": 1.48, "PBEsol": 1.33, "RPBE": 1.38}, "in r²SCAN": {"parts": [{"part": "Ta vacancy", "site's depth under the top": 0.6}, {"part": "Si on Ta's site", "site's depth under the top": 0.8}, {"part": "Ta on Si's site", "site's depth under the top": 1.0}], "the parts' distances from each other, from an antisite's lattice site": [3.24, 2.59, 2.56]}}, {"form": 9, "energy, eV": {"r²SCAN": 1.66, "PBEsol": 1.53, "RPBE": 1.47}, "in r²SCAN": {"parts": [{"part": "Ta vacancy", "site's depth under the top": 0.6}, {"part": "Si on Ta's site", "site's depth under the top": 0.8}, {"part": "Ta on Si's site", "site's depth under the top": 1.0}], "the parts' distances from each other, from an antisite's lattice site": [3.34, 2.59, 2.58], "other atoms far off any site, with that distance": [["Si", 0.85]]}}, {"form": 10, "energy, eV": {"r²SCAN": 1.81, "PBEsol": 1.76, "RPBE": 1.62}, "in r²SCAN": {"parts": [{"part": "Si vacancy", "site's depth under the top": 0.0}, {"part": "Si on Ta's site", "site's depth under the top": 0.8}, {"part": "Si on Ta's site", "site's depth under the top": 0.8}, {"part": "Ta on Si's site", "site's depth under the top": 1.0}], "the parts' distances from each other, from an antisite's lattice site": [2.71, 2.62, 4.29, 3.0, 2.58, 2.62], "other atoms far off any site, with that distance": [["Si", 1.2], ["Si", 0.77], ["Ta", 0.62]]}}, {"form": 11, "energy, eV": {"r²SCAN": 1.88, "PBEsol": 1.89, "RPBE": 1.76}, "in r²SCAN": {"parts": [{"part": "Ta vacancy", "site's depth under the top": 0.8}]}}, {"form": 12, "energy, eV": {"r²SCAN": 2.47, "PBEsol": 2.39, "RPBE": 2.18}, "in r²SCAN": {"parts": [{"part": "Si vacancy", "site's depth under the top": 0.0}, {"part": "Ta vacancy", "site's depth under the top": 0.8}, {"part": "Si on Ta's site", "site's depth under the top": 0.8}, {"part": "Ta on Si's site", "site's depth under the top": 1.0}, {"part": "Si adatom", "height over the top": 0.75, "straight beneath": "no atom", "neighbours": {"Si": "1 at 2.35, 1 at 2.37", "Ta": "1 at 2.61, 1 at 2.77"}}], "the parts' distances from each other, from an antisite's lattice site": [2.71, 2.62, 4.29, 3.68, 3.0, 2.58, 4.38, 2.62, 1.97, 3.51], "other atoms far off any site, with that distance": [["Si", 0.88]]}}, {"form": 13, "energy, eV": {"r²SCAN": 2.59, "PBEsol": 2.45, "RPBE": 2.31}, "in r²SCAN": {"parts": [{"part": "Ta vacancy", "site's depth under the top": 0.8}, {"part": "Si on Ta's site", "site's depth under the top": 0.8}, {"part": "Ta on Si's site", "site's depth under the top": 1.0}], "the parts' distances from each other, from an antisite's lattice site": [3.0, 2.58, 2.62], "other atoms far off any site, with that distance": [["Si", 0.65]]}}, {"form": 14, "energy, eV": {"r²SCAN": 2.64, "PBEsol": 2.49, "RPBE": 2.36}, "in r²SCAN": {"parts": [{"part": "Si vacancy", "site's depth under the top": 0.0}, {"part": "Ta vacancy", "site's depth under the top": 0.8}, {"part": "Si on Ta's site", "site's depth under the top": 0.8}, {"part": "Ta on Si's site", "site's depth under the top": 1.0}, {"part": "Si adatom", "height over the top": -0.05, "straight beneath": "no atom", "neighbours": {"Si": "1 at 2.28, 1 at 2.45", "Ta": "1 at 2.56, 1 at 2.63, 1 at 3.02"}}], "dumbbell": "Si and Si share Ta's site, 2.28 Å apart.", "the parts' distances from each other, from an antisite's lattice site": [2.71, 2.62, 4.29, 3.36, 3.0, 2.58, 4.0, 2.62, 1.24, 3.16], "other atoms far off any site, with that distance": [["Si", 1.06]]}}, {"form": 15, "energy, eV": {"r²SCAN": 2.96, "PBEsol": 2.82, "RPBE": 2.76}, "in r²SCAN": {"parts": [{"part": "Si vacancy", "site's depth under the top": 1.0}, {"part": "Si on Ta's site", "site's depth under the top": 0.8}], "the parts' distances from each other, from an antisite's lattice site": [2.62]}}], "hops, with energies likewise": [{"hop": 1, "from form": 3, "to form": 2, "moves": ["Ta goes 2.13 Å, from Si's site to Ta's site"], "saddle, eV": {"r²SCAN": 1.31, "PBEsol": 1.27, "RPBE": 1.24}}, {"hop": 2, "from form": 4, "to form": 2, "moves": ["Ta goes 2.12 Å, from Si's site to Ta's site"], "saddle, eV": {"r²SCAN": 1.33, "PBEsol": 1.24, "RPBE": 1.24}}, {"hop": 3, "from form": 6, "to form": 1, "moves": ["Si goes 1.91 Å, from off the sites to Si's site", "Ta goes 1.49 Å, from off the sites to Ta's site"], "saddle, eV": {"r²SCAN": 1.33, "PBEsol": 1.24, "RPBE": 1.25}}, {"hop": 4, "from form": 1, "to form": 2, "moves": ["Si goes 2.77 Å, from Si's site to Ta's site"], "saddle, eV": {"r²SCAN": 1.5, "PBEsol": 1.34, "RPBE": 1.33}}, {"hop": 5, "from form": 9, "to form": 7, "moves": ["Si goes 1.38 Å"], "saddle, eV": {"r²SCAN": 1.71, "PBEsol": 1.54, "RPBE": 1.53}}, {"hop": 6, "from form": 1, "to form": 1, "moves": ["Ta goes 2.81 Å, from Ta's site to Ta's site", "Ta goes 2.65 Å, from Ta's site to Ta's site"], "saddle, eV": {"r²SCAN": 1.8, "PBEsol": 1.66, "RPBE": 1.68}, "r²SCAN Vineyard prefactor from form 1, THz": 28.0}, {"hop": 7, "from form": 3, "to form": 9, "moves": ["Si goes 3.16 Å, from Ta's site to Ta's site"], "saddle, eV": {"r²SCAN": 2.55, "PBEsol": 2.52, "RPBE": 2.28}}, {"hop": 8, "from form": 14, "to form": 12, "moves": ["Si goes 0.97 Å", "Si goes 0.83 Å"], "saddle, eV": {"r²SCAN": 2.68, "PBEsol": 2.54, "RPBE": 2.4}}, {"hop": 9, "from form": 10, "to form": 14, "moves": ["Si goes 3.36 Å"], "saddle, eV": {"r²SCAN": 2.81, "PBEsol": 2.54, "RPBE": 2.55}}, {"hop": 10, "from form": 4, "to form": 8, "moves": ["Si goes 3.87 Å, from Ta's site to Ta's site"], "saddle, eV": {"r²SCAN": 2.85, "PBEsol": 2.78, "RPBE": 2.54}}, {"hop": 11, "from form": 8, "to form": 5, "moves": ["Si goes 2.45 Å, from Ta's site to Si's site", "Ta goes 2.36 Å, from Si's site to Ta's site"], "saddle, eV": {"r²SCAN": 2.91, "PBEsol": 2.68, "RPBE": 2.62}}, {"hop": 12, "from form": 13, "to form": 12, "moves": ["Si goes 2.14 Å, from Si's site to off the sites", "Si goes 2.04 Å, from Ta's site to off the sites"], "saddle, eV": {"r²SCAN": 2.96, "PBEsol": 2.73, "RPBE": 2.63}}, {"hop": 13, "from form": 11, "to form": 1, "moves": ["Ta goes 3.28 Å, from Ta's site to Ta's site"], "saddle, eV": {"r²SCAN": 3.06, "PBEsol": 2.93, "RPBE": 2.83}, "r²SCAN Vineyard prefactor from form 1, THz": 38.0}, {"hop": 14, "from form": 15, "to form": 11, "moves": ["Si goes 2.58 Å, from Ta's site to Si's site"], "saddle, eV": {"r²SCAN": 3.28, "PBEsol": 3.11, "RPBE": 3.0}, "r²SCAN Vineyard prefactor from form 1, THz": 400.0}, {"hop": 15, "from form": 7, "to form": 10, "moves": ["Si goes 2.93 Å, from Si's site to Ta's site", "Ta goes 2.25 Å, from Si's site to Ta's site", "Ta goes 2.18 Å, from Ta's site to Si's site", "Si goes 1.74 Å, from Ta's site to off the sites"], "saddle, eV": {"r²SCAN": 3.26, "PBEsol": 3.18, "RPBE": 3.0}, "r²SCAN Vineyard prefactor from form 1, THz": 950.0}, {"hop": 16, "from form": 5, "to form": 11, "moves": ["Ta goes 3.07 Å, from Ta's site to Ta's site"], "saddle, eV": {"r²SCAN": 3.26, "PBEsol": 3.17, "RPBE": 3.01}, "r²SCAN Vineyard prefactor from form 1, THz": 9.5}, {"hop": 17, "from form": 13, "to form": 15, "moves": ["Ta goes 2.07 Å, from Si's site to Ta's site"], "saddle, eV": {"r²SCAN": 3.39, "PBEsol": 3.17, "RPBE": 3.08}, "r²SCAN Vineyard prefactor from form 1, THz": 2700.0}], "directions": {"along [-111]": {"the hops in one period of r²SCAN's route, each in some orientation and sense": [6], "limiting hop": {"r²SCAN": 6, "PBEsol": 6, "RPBE": 6}, "migration barrier, eV": {"r²SCAN": 1.8, "PBEsol": 1.66, "RPBE": 1.68, "spread": "0.15 eV, or 9% of their mean size"}, "activation energy, with its formation, eV": {"PBEsol": 1.89}, "rates": {"r²SCAN unstable mode, i THz": 2.2, "r²SCAN Vineyard prefactor from form 1, in the fixed cell, THz": 28.0, "log10 of the passages over one such saddle each way, per second, over the number of defects in the lowest form": {"100 °C": {"r²SCAN": -10.9, "PBEsol": -8.9, "RPBE": -9.3, "spread": 2.0}, "300 °C": {"r²SCAN": -2.4, "PBEsol": -1.1, "RPBE": -1.3, "spread": 1.3}, "400 °C": {"r²SCAN": 0.0, "PBEsol": 1.1, "RPBE": 0.9, "spread": 1.1}}}, "log10 of the defect's own diffusion coefficient at 300 °C, in cm²/s": {"r²SCAN": -17.0, "PBEsol": -15.7, "RPBE": -15.9}, "log10 of δD, in cm³/s": {"100 °C": {"PBEsol": -35.9, "spread": 0.0}, "300 °C": {"PBEsol": -27.0, "spread": 0.0}, "400 °C": {"PBEsol": -24.5, "spread": 0.0}}, "limiting saddle, in r²SCAN": {"moving atoms": [{"element": "Ta", "off the straight line": 0.42, "neighbours": {"Si": "1 at 2.55, 1 at 2.65, 1 at 3.20", "Ta": "1 at 2.66, 1 at 2.71, 1 at 2.85"}, "Bader charge": 0.26, "moment": 0.17}, {"element": "Ta", "off the straight line": 0.28, "neighbours": {"Ta": "2 at 2.71, 1 at 2.74, 1 at 2.98, 1 at 3.03", "Si": "1 at 2.85, 2 at 2.93, 1 at 3.24"}, "Bader charge": 0.44}], "structure": {"elements, in order": "Si9Ta21Si15Ta26", "positions": [[-0.633, 3.9188, 6.5], [0.633, 5.7386, 7.7102], [1.899, 7.5584, 8.9204], [-1.8738, 11.7925, 6.5], [5.6717, 5.7386, 7.7102], [6.9377, 7.5584, 8.9204], [3.1649, 11.7925, 6.5], [-4.4057, 5.7386, 7.7102], [-3.1397, 7.5584, 8.9204], [-4.425, 8.1702, 6.7092], [3.1524, 6.156, 7.0825], [1.8864, 3.5013, 7.1277], [-1.8544, 9.3607, 7.5009], [-0.6523, 3.9361, 9.1296], [1.8864, 1.9219, 9.5028], [-0.6204, 7.1409, 9.5481], [0.6137, 8.1702, 6.7092], [1.9116, 14.0297, 7.0825], [0.6456, 11.375, 7.1277], [3.1843, 9.3607, 7.5009], [4.3864, 3.9361, 9.1296], [0.6456, 9.7956, 9.5028], [4.4183, 7.1409, 9.5481], [5.6524, 8.1702, 6.7092], [-1.8863, 6.156, 7.0825], [5.6843, 11.375, 7.1277], [-0.6136, 1.487, 7.5009], [3.1456, 11.8098, 9.1296], [5.6843, 9.7956, 9.5028], [-5.6591, 7.1409, 9.5481], [-1.8795, 9.3563, 10.1397], [0.5897, 3.3408, 11.4866], [1.9208, 5.1454, 12.5536], [3.1996, 6.889, 14.0331], [0.6474, 1.1324, 15.0744], [3.1598, 9.3652, 10.1262], [-0.6225, 11.2023, 11.3228], [0.6609, 13.0243, 12.5003], [1.9599, 14.8619, 14.0719], [-0.5325, 8.8682, 15.0645], [-0.6082, 1.4888, 10.1284], [4.3822, 11.207, 11.3314], [-3.067, 5.0808, 12.6177], [-1.8308, 6.785, 13.9752], [4.4444, 8.7808, 15.0899], [1.8986, 5.0791, 9.932], [1.9011, 7.5586, 11.6106], [-0.6407, 5.6768, 11.7731], [3.1633, 2.8856, 11.9908], [0.6563, 0.8856, 12.4189], [1.8164, 3.4284, 14.4414], [-3.0936, 9.0314, 14.2382], [0.6732, 6.6384, 14.2261], [0.6962, 12.9856, 9.8902], [6.9455, 7.5672, 11.5914], [4.4234, 5.6259, 11.8929], [1.868, 10.7525, 11.9779], [-0.5759, 8.7291, 12.3747], [-0.6484, 11.1997, 13.8993], [1.9239, 9.2289, 14.279], [5.7358, 6.5876, 14.2236], [1.9884, 12.2517, 14.4967], [-3.115, 5.1138, 9.9107], [-3.1628, 7.5256, 11.617], [3.1774, 13.5026, 11.9416], [-1.9655, 2.833, 11.8573], [4.4186, 8.7344, 12.3708], [4.4523, 11.131, 13.9369], [6.8339, 9.1573, 14.1719], [-4.4235, 6.5248, 14.2507], [-0.7755, 4.0513, 13.9737]]}}}, "across [-111]": {"the hops in one period of r²SCAN's route, each in some orientation and sense": [16, 13, 4, 2, 10, 11], "limiting hop": {"r²SCAN": 16, "PBEsol": 16, "RPBE": 16}, "migration barrier, eV": {"r²SCAN": 3.26, "PBEsol": 3.17, "RPBE": 3.01, "spread": "0.25 eV, or 8% of their mean size"}, "activation energy, with its formation, eV": {"PBEsol": 3.41}, "rates": {"r²SCAN unstable mode, i THz": 1.5, "r²SCAN Vineyard prefactor from form 1, in the fixed cell, THz": 9.5, "log10 of the passages over one such saddle each way, per second, over the number of defects in the lowest form": {"100 °C": {"r²SCAN": -31.0, "PBEsol": -29.9, "RPBE": -27.6, "spread": 3.4}, "300 °C": {"r²SCAN": -15.7, "PBEsol": -14.9, "RPBE": -13.5, "spread": 2.2}, "400 °C": {"r²SCAN": -11.4, "PBEsol": -10.8, "RPBE": -9.5, "spread": 1.9}}}, "log10 of the defect's own diffusion coefficient at 300 °C, in cm²/s": {"r²SCAN": -28.9, "PBEsol": -27.5, "RPBE": -26.4}, "log10 of δD, in cm³/s": {"100 °C": {"PBEsol": -54.7, "spread": 0.0}, "300 °C": {"PBEsol": -38.8, "spread": 0.0}, "400 °C": {"PBEsol": -34.4, "spread": 0.0}}, "limiting saddle, in r²SCAN": {"moving atoms": [{"element": "Ta", "off the straight line": 0.31, "neighbours": {"Si": "2 at 2.54, 1 at 2.89, 1 at 3.17", "Ta": "1 at 2.57, 1 at 2.70"}, "Bader charge": 0.48}], "structure": {"elements, in order": "Si9Ta21Si15Ta26", "positions": [[-0.633, 3.9188, 6.5], [0.633, 5.7386, 7.7102], [1.899, 7.5584, 8.9204], [-1.8738, 11.7925, 6.5], [5.6717, 5.7386, 7.7102], [6.9377, 7.5584, 8.9204], [3.1649, 11.7925, 6.5], [-4.4057, 5.7386, 7.7102], [-3.1397, 7.5584, 8.9204], [-4.425, 8.1702, 6.7092], [3.1524, 6.156, 7.0825], [1.8864, 3.5013, 7.1277], [-1.8544, 9.3607, 7.5009], [-0.6523, 3.9361, 9.1296], [1.8864, 1.9219, 9.5028], [-0.6204, 7.1409, 9.5481], [0.6137, 8.1702, 6.7092], [1.9116, 14.0297, 7.0825], [0.6456, 11.375, 7.1277], [3.1843, 9.3607, 7.5009], [4.3864, 3.9361, 9.1296], [0.6456, 9.7956, 9.5028], [4.4183, 7.1409, 9.5481], [5.6524, 8.1702, 6.7092], [-1.8863, 6.156, 7.0825], [5.6843, 11.375, 7.1277], [-0.6136, 1.487, 7.5009], [3.1456, 11.8098, 9.1296], [5.6843, 9.7956, 9.5028], [-5.6591, 7.1409, 9.5481], [-1.8901, 9.3681, 10.0893], [0.6055, 3.3676, 11.3511], [1.8456, 5.2369, 12.6584], [3.2822, 6.8944, 14.0051], [0.6239, 0.895, 15.1026], [3.1595, 9.3806, 10.1309], [-0.5963, 11.225, 11.3091], [0.6751, 13.0123, 12.4885], [1.948, 14.9024, 13.9603], [-0.9418, 9.0773, 15.2567], [-0.6284, 1.5011, 10.1195], [4.3902, 11.2063, 11.3369], [-3.1495, 5.1587, 12.4662], [-1.768, 7.06, 14.0644], [4.596, 8.8044, 15.0142], [1.948, 5.1104, 9.9297], [1.9126, 7.5755, 11.5267], [-0.6351, 5.676, 12.0572], [3.1259, 2.9375, 11.9205], [0.6444, 0.8769, 12.3559], [0.6681, 3.2529, 13.962], [-3.2881, 9.2519, 14.2114], [3.2782, 4.2898, 14.5095], [0.7026, 13.0004, 9.8776], [6.9246, 7.5792, 11.5816], [4.3704, 5.5905, 11.9152], [1.8937, 10.6697, 12.1227], [-0.6989, 8.8061, 12.2822], [-0.5815, 11.2352, 13.8846], [0.979, 7.9548, 14.0325], [5.7635, 6.4895, 14.2916], [2.051, 12.4329, 14.5493], [-3.1065, 5.1184, 9.8839], [-3.1699, 7.5847, 11.6037], [3.1451, 13.4898, 11.9242], [-1.9379, 2.9036, 11.9418], [4.4466, 8.734, 12.3498], [4.5001, 11.1943, 13.9274], [7.0063, 9.2918, 14.2491], [-4.3995, 6.4978, 14.2583], [-1.803, 4.383, 14.4547]]}}}}, "for reference, copper's vacancy on (111), calculated alike": {"migration barrier, eV": {"r²SCAN": 0.74, "PBEsol": 0.75, "RPBE": 0.63}, "activation energy, with its formation, eV": {"r²SCAN": 1.61, "PBEsol": 1.68, "RPBE": 1.35}}, "doubts": ["In r²SCAN the Ta vacancy on (211) forms for under 0.15 eV, so in equilibrium this face wouldn't stay as it was cut.", "Some of these results are doubtful; see the notes after them."], "notes_on_the_results": {"doubts": ["Some of its structures, but not all, have moments on the slab's held underside, and their magnetism lowers them by up to 0.09 eV in r²SCAN. So that much of its energies' differences may not be the defect's own.", "The search found other magnetic states, lower by up to 0.09 eV in r²SCAN. Their energies are used, but their structures weren't relaxed again. r²SCAN tends to overstate metals' magnetism.", "We chose this cut among ideal ones. ", "In r²SCAN the Si adatom on (211) forms for under 0.15 eV, so in equilibrium this face wouldn't stay as it was cut."]}, "run_times": ["r²SCAN relaxation of the crystal, and its stresses in each functional, in the DFT code (6 atoms): 77 s on 16 vCPUs (AMD EPYC).", "r²SCAN relaxation of the clean face in the DFT code (24 atoms): 41 s on 16 vCPUs (AMD EPYC).", "r²SCAN relaxation, 15 runs (71 to 72 atoms): 86 to 602 s each on 16 vCPUs (AMD EPYC, AMD EPYC 9755, Intel Xeon, Intel Xeon 6975P-C).", "r²SCAN single point, with a search for lower electronic states, in the DFT code, 33 runs (71 to 72 atoms): 500 to 5,737 s each on 16 vCPUs (AMD EPYC, Intel Xeon).", "PBEsol single point, with a search for lower electronic states, in the DFT code, 33 runs (71 to 72 atoms): 128 to 478 s each on 16 vCPUs (AMD EPYC, Intel Xeon, Intel Xeon 6975P-C).", "RPBE single point, with a search for lower electronic states, in the DFT code, 33 runs (71 to 72 atoms): 142 to 590 s each on 16 vCPUs (AMD EPYC, Intel Xeon).", "r²SCAN vibrations in the DFT code (72 atoms): 3,113 s on 16 vCPUs (AMD EPYC).", "search for forms and paths on a learned potential (71 atoms): 1,047 s on 16 vCPUs (Intel Xeon).", "r²SCAN single points on proposed structures in the DFT code, 9 runs (71 atoms): 202 to 474 s each on 16 vCPUs (AMD EPYC, AMD EPYC 9R45, Intel Xeon, Intel Xeon 6975P-C).", "r²SCAN relaxation, 4 runs (71 atoms): 10 to 24 s each on one H100.", "r²SCAN climbing-image elastic band in the DFT code, 17 runs (71 atoms): 446 to 2,401 s each on 16 vCPUs (AMD EPYC, Intel Xeon, Intel Xeon 6975P-C).", "r²SCAN climbing-image elastic band in the DFT code, 4 runs (71 atoms): 24 to 43 s each on one H100.", "r²SCAN vibrations, for some of the atoms, in the DFT code, 9 runs (71 atoms): 110 to 137 s each on one H100.", "search for forms and paths on a learned potential (71 atoms): 1,340 s on 32 vCPUs (Intel Xeon).", "r²SCAN single points on proposed structures in the DFT code, 2 runs (71 atoms): 14 to 19 s each on one H100."]}